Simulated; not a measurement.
{"formula": "Sc4ZrRh", "space_group": "P4/mmm", "property": "plasma frequency and Fermi velocity", "method": {"name": "r²SCAN", "program": "The DFT code and BoltzTraP2 26.3.1", "known_error": "In our tests on 28 metals, its plasma frequencies missed the measured ones by 13% in the median and were mostly too high, most of all in the magnets Fe and FeSn, at 1.7 and 2.6 times the measured."}, "notes": ["BoltzTraP2 interpolated the bands from 570 irreducible k-points. The sums over the Fermi surface are at 300 K, without spin–orbit coupling. The plasma frequency is Drude's, unscreened. All electrons are taken to have one mean free path λ, which isn't calculated. Correlations that make electrons heavier are left out.", "These are the figures of the magnetic order that is given, and can change much with that order."], "caution": "The crystal's structure or ground state is in some doubt; see the notes after the results.", "structure": {"cell": {"a": 3.282, "c": 12.171}, "sites": [["Sc", "2g", 0, 0, 0.3733], ["Sc", "2h", 0.5, 0.5, 0.1794], ["Zr", "1a", 0, 0, 0], ["Rh", "1d", 0.5, 0.5, 0.5]], "relaxed_in": "r²SCAN", "starting_structure": "a calculated one from the Alexandria database"}, "values": {"plasma_frequency_eV": 2.97, "rms_fermi_velocity_1e5_m_per_s": 2.69, "resistivity_times_mean_free_path_1e-16_ohm_m2": 16.3, "lowest_plasma_frequency_eV": 0.64, "highest_plasma_frequency_eV": 3.6, "resistivity_times_mean_free_path_along_best_axis_1e-16_ohm_m2": 11.2, "resistivity_times_mean_free_path_along_worst_axis_1e-16_ohm_m2": 232}, "ground_state": {"method": "r²SCAN", "program": "dft", "energy_above_hull_meV_per_atom": 80, "magnetic_order": "antiferromagnetic", "kind_of_order_is_decided_in_this_method": false}, "notes_on_the_results": {"notes": ["The plasma frequency is 3.60 eV in the ab plane and 0.64 along c, with a root mean square of 2.97. On their own k-mesh, these sums have 1.02 states per eV and atom at the Fermi level.", "The resistivity times λ is 11.2 × 10⁻¹⁶ Ω m² in the ab plane and 232 along c, with a harmonic mean of 16.3.", "The remaining notes are on the crystal's structure and ground state.", "The magnetic order is undecided, since the lowest states are too close to rank with confidence. DFT often gives a metal weak moments that the real one lacks, so this one's may not be real."]}, "run_times": {"this_property": ["r²SCAN single point with band energies, 7 runs (12 atoms, 338 k-points, spin-polarised): from 26 s (bands at 49 k-points) to 62 s (bands at 320 k-points) on 16 vCPUs, summing to 5.6 min.", "BoltzTraP2, band interpolation and Boltzmann transport, 4 runs (12 atoms): from 6 s (24 bands, 49 irreducible k-points) to 10 s (26 bands, 570 irreducible k-points) on 4 vCPUs (AMD EPYC), summing to 29 s.", "Together these used 92 vCPU-minutes."]}}